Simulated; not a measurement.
{"formula": "Rh4AuZnGa2", "space_group": "P4/mmm", "property": "optical response and colour of a metal", "method": {"name": "r²SCAN", "program": "dft", "known_error": "In our tests on 21 metals, its reflectance near 633 nm missed the measured one by 4 percentage points in the median, but by 19 to 28 in copper, TiN and AuAl₂, and in an earlier test by 38 in VN."}, "notes": ["The spectrum is that of independent particles, without local fields or spin–orbit coupling. The free electrons' damping isn't calculated, but taken as 0.1 eV. The transitions between bands are smeared by 0.1 eV, and their lifetimes, which would smooth peaks and dips, are left out.", "A reflectance is a flat surface's at normal incidence, and the colour is that of its mirror reflection in daylight. They and ε are means over polarisations. The film is free-standing and has that mean ε, and the sunlight is AM1.5G. The sphere is far smaller than the wavelength, and a value for a range is a mean over photon energy.", "The lowest plasmon is taken as the first energy at which ε₁ rises through zero with an ε₂ under 2, or under 5 if that zero is sharp. The strongest peak of energy loss can lie far higher. Over 8 eV ε₁ often grazes zero, so the plasmon can be many eV wide, and another zero could have counted. Its energy hasn't been tested against measurement."], "structure": {"cell": {"a": 4.263, "c": 6.198}, "sites": [["Rh", "4i", 0, 0.5, 0.2633], ["Au", "1a", 0, 0, 0], ["Zn", "1d", 0.5, 0.5, 0.5], ["Ga", "1b", 0, 0, 0.5], ["Ga", "1c", 0.5, 0.5, 0]], "relaxed_in": "r²SCAN", "starting_structure": "a calculated one from the Open Quantum Materials Database"}, "values": {"unscreened_plasma_energy_of_free_electrons_eV": 4.81, "polarisation_of_plasmon_and_onset": "none, as they are those of the mean ε", "lowest_plasmon_eV": 18.31, "interband_onset_eV": null, "reflectance_percent": {"450 nm": 52, "550 nm": 54, "633 nm": 54, "650 nm": 54}, "permittivity_at_633_nm": {"ε1": -0.23, "ε2": 20}, "interband_ε2": {"0.5 eV": 54, "0.75 eV": 32, "1 eV": 24, "1.25 eV": 22, "1.5 eV": 21, "2 eV": 20, "3 eV": 11, "5 eV": 6.2}, "plasmonic_quality_−ε1/ε2_at_633_nm": 0.01, "colour_CIELAB": {"L*": 79, "a*": -1, "b*": 2, "C*": 2}, "sunlight_absorbed_by_an_opaque_piece_percent": 41, "daylight_through_a_10_nm_film_percent": 23, "width_of_hyperbolic_range_eV": 0.0, "absorption_of_a_small_sphere_in_water_um2_per_um3": {"400 to 700 nm": 17, "700 to 1350 nm": 6.1}, "mean_interband_ε2_from_800_to_2500_nm": 28}, "ground_state": {"method": "r²SCAN", "program": "dft", "energy_above_hull_meV_per_atom": 109, "magnetic_order": "none"}, "notes_on_the_results": {"notes": ["The mean ε₁ first rises through zero at 1.59 eV, but with an ε₂ of 22 that is too damped to count as a plasmon. The lowest zero that is sharp, or has little loss, is the plasmon at 18.31 eV.", "Up to 8 eV, the mean ε₂ of the transitions between bands has a local peak of 8.8 at 6.8 eV. It is already over 1 at 0.3 eV, the lowest energy that is looked at, so no onset is given. A clear window, in which it stays under 1 just above the plasmon, is looked for only where the plasmon lies under 5 eV.", "Between 0.5 and 5 eV, a small sphere of it in water absorbs with its most prominent peak at 4.36 eV, where its cross-section for each volume is 61 μm² per μm³ and ε is −0.62 + 6.1i for the polarisation that absorbs most. The sphere's plasmon needs ε₁ near −3.5 and a small ε₂.", "From 1.17 eV to 1.58 eV, ε₁ is negative for one polarisation and positive for another, and that is the widest of several such stretches. But to count as hyperbolic it has to be larger in size than ε₂ in both, and no such range is 0.05 eV wide. Within that stretch it comes nearest at 1.28 eV, where ε is −7.0 + 20i across c and 0.98 + 27i along c."]}, "run_times": {"this_property": ["r²SCAN single point with independent-particle optics (8 atoms, 490 k-points, 245-point k-mesh for the optics, 120 bands, k·p interpolation between the k-points): 49 s on 4 vCPUs (AMD EPYC)."]}}